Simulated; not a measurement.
{"formula": "La2Ga3", "space_group": "Cmce", "property": "plasma frequency and Fermi velocity", "method": {"name": "r²SCAN", "program": "The DFT code and BoltzTraP2 26.3.1", "known_error": "In our tests on 28 metals, its plasma frequencies missed the measured ones by 13% in the median and were mostly too high, most of all in the magnets Fe and FeSn, at 1.7 and 2.6 times the measured."}, "notes": ["BoltzTraP2 interpolated the bands from 968 irreducible k-points. The sums over the Fermi surface are at 300 K, without spin–orbit coupling. The plasma frequency is Drude's, unscreened. All electrons are taken to have one mean free path λ, which isn't calculated. Correlations that make electrons heavier are left out."], "values": {"plasma_frequency_eV": 3.23, "rms_fermi_velocity_1e5_m_per_s": 4.17, "resistivity_times_mean_free_path_1e-16_ohm_m2": 21.0, "lowest_plasma_frequency_eV": 1.82, "highest_plasma_frequency_eV": 4.26, "resistivity_times_mean_free_path_along_best_axis_1e-16_ohm_m2": 13.3, "resistivity_times_mean_free_path_along_worst_axis_1e-16_ohm_m2": 55.3}, "structure": {"cell": {"a": 5.785, "b": 10.651, "c": 7.949}, "sites": [["La", "8f", 0, 0.1551, 0.4002], ["Ga", "4a", 0, 0, 0], ["Ga", "8e", 0.25, 0.4008, 0.25]], "relaxed_in": "r²SCAN", "starting_structure": "a guess, made by putting other elements into a known structure and scaling its cell"}, "ground_state": {"method": "r²SCAN", "program": "dft", "energy_above_hull_meV_per_atom": 100, "magnetic_order": "none"}, "notes_on_the_results": {"notes": ["The plasma frequency is 4.26 eV along a, 3.15 along c and 1.82 along b, with a root mean square of 3.23. On their own k-mesh, these sums have 0.56 states per eV and atom at the Fermi level.", "The resistivity times λ is 13.3 × 10⁻¹⁶ Ω m² along a, 20.2 along c and 55.3 along b, with a harmonic mean of 21.0.", "The remaining notes are on the crystal's structure and ground state.", "Another structure of this formula, one from Alexandria in space group Cmcm, lies 100 meV per atom below the crystal."]}, "run_times": {"this_property": ["r²SCAN single point with band energies, 7 runs (10 atoms, 192 k-points): from 5 s (bands at 63 k-points) to 48 s (bands at 968 k-points) on 16 vCPUs, summing to 3.0 min.", "BoltzTraP2, band interpolation and Boltzmann transport, 4 runs (10 atoms, 6 bands): from 2 s (63 irreducible k-points) to 8 s (968 irreducible k-points) on 4 vCPUs (Intel Xeon), summing to 16 s.", "Together these used 49 vCPU-minutes."]}}